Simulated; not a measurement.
{"formula": "BaCuSb", "space_group": "P6_3/mmc", "property": "shifts of the vibrations at Γ with pressure", "method": {"name": "harmonic modes at Γ, from force constants by displacements in r²SCAN+rVV10, in cells with 2% less and more volume, with the shape and atoms relaxed", "program": "The DFT code, with our own scripts for the modes and their slopes", "known_error": "In our only test on a metal, Sb, the slope was nearly twice the measured one, while in 14 insulators without moments, half of 62 measured slopes, all under 10 cm⁻¹ per GPa, were met within 0.4."}, "notes": ["A Grüneisen parameter is −d ln ν/d ln V, and a slope is that times the frequency over the bulk modulus, both at zero pressure and 0 K.", "In our tests, two codes' Grüneisen parameters differed by up to 0.15 for lines above 170 cm⁻¹, and mostly by up to 0.4 for those from 90 to 150, and none under 90 was compared. For a line near 90 cm⁻¹ that pressure softens fast, they were −5.9 and −4.4.", "In our tests on 20 non-magnetic metals in r²SCAN, 1.5 times the k-points along each axis changed the highest line's Grüneisen parameter by 3% or less in 18, and by 10 and 14% in the other two.", "The k-points can move a metal's low modes far: in our tests a denser mesh raised one by half in one metal, and made a large imaginary one real in another.", "The values leave out spin–orbit coupling."], "caution": "Some of these results are doubtful; see the notes after them.", "structure": {"cell": {"a": 4.572, "c": 9.517}, "sites": [["Ba", "2a", 0, 0, 0], ["Cu", "2c", "1/3", "2/3", 0.25], ["Sb", "2d", "1/3", "2/3", 0.75]], "relaxed_in": "r²SCAN+rVV10", "starting_structure": "a calculated one from the Materials Project"}, "values": {"highest_mode_slope_cm-1_per_GPa": 6.9, "highest_mode_gruneisen_parameter": 2.1, "least_gruneisen_parameter_of_modes_from_50_cm-1": 0.3, "modes": [{"frequency_cm-1": 65, "symmetry": "E2g", "allowed_in": "Raman", "gruneisen_parameter": 2.0, "slope_cm-1_per_GPa": 2.5, "kinetic_energy_and_motion": "Sb 60%, Cu 40%"}, {"frequency_cm-1": 72, "symmetry": "E2u", "allowed_in": "neither Raman nor infrared", "gruneisen_parameter": 1.9, "slope_cm-1_per_GPa": 2.7, "kinetic_energy_and_motion": "Ba 100%"}, {"frequency_cm-1": 89, "symmetry": "B1g", "allowed_in": "neither Raman nor infrared", "gruneisen_parameter": 1.1, "slope_cm-1_per_GPa": 1.9, "kinetic_energy_and_motion": "Cu 76%, Sb 24%"}, {"frequency_cm-1": 93, "symmetry": "E1u", "allowed_in": "infrared", "gruneisen_parameter": 2.0, "slope_cm-1_per_GPa": 3.8, "kinetic_energy_and_motion": "Ba 57%, Sb 22%, Cu 21%"}, {"frequency_cm-1": 96, "symmetry": "A2u", "allowed_in": "infrared", "gruneisen_parameter": 0.3, "slope_cm-1_per_GPa": 0.6, "kinetic_energy_and_motion": "Cu 79%"}, {"frequency_cm-1": 107, "symmetry": "B1g", "allowed_in": "neither Raman nor infrared", "gruneisen_parameter": 0.4, "slope_cm-1_per_GPa": 0.9, "kinetic_energy_and_motion": "Sb 76%, Cu 24%"}, {"frequency_cm-1": 109, "symmetry": "A2u", "allowed_in": "infrared", "gruneisen_parameter": 2.0, "slope_cm-1_per_GPa": 4.3, "kinetic_energy_and_motion": "Ba 51%, Sb 48%"}, {"frequency_cm-1": 121, "symmetry": "B2u", "allowed_in": "neither Raman nor infrared", "gruneisen_parameter": 1.3, "slope_cm-1_per_GPa": 3.2, "kinetic_energy_and_motion": "Ba 100%"}, {"frequency_cm-1": 168, "symmetry": "E1u", "allowed_in": "infrared", "gruneisen_parameter": 2.0, "slope_cm-1_per_GPa": 6.8, "kinetic_energy_and_motion": "Cu 60%, Sb 40%; stretches Cu–Sb"}, {"frequency_cm-1": 169, "symmetry": "E2g", "allowed_in": "Raman", "gruneisen_parameter": 2.1, "slope_cm-1_per_GPa": 6.9, "kinetic_energy_and_motion": "Cu 60%, Sb 40%; stretches Cu–Sb"}], "bulk_modulus_GPa": 51, "percent_change_of_axes_for_1_percent_of_volume": {"a": 0.27, "c": 0.46}}, "ground_state": {"method": "r²SCAN+rVV10", "program": "dft", "energy_above_hull_meV_per_atom": 0, "magnetic_order": "none"}, "notes_on_the_results": {"notes": ["If it's really a metal, free electrons largely hide the infrared lines.", "A separate calculation of its harmonic spectrum, by frozen waves, found no imaginary mode at its own wavevectors.", "The remaining notes are on the crystal's structure and ground state.", "The ground state's bands, in r²SCAN+rVV10, touch or overlap only slightly, and that functional can close a real gap."]}, "run_times": {"this_property": ["r²SCAN+rVV10 relaxation in a fixed cell, 5 runs (6 atoms, 726 k-points, 1 step): 6 to 8 s each on 16 vCPUs (AMD EPYC), summing to 35 s.", "r²SCAN+rVV10 finite-difference Γ-point phonons with their ground state, 3 runs (6 atoms, 726 k-points): 96 s to 2.1 min each on 16 vCPUs (AMD EPYC), summing to 5.7 min.", "Together these used 1.7 vCPU-hours."]}}